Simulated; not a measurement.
{"material": "amorphous SiO₂/largely crystalline HfO₂ with an oxide layer of 75% Lu and 25% Gd", "family": "dipole layers between amorphous silica and largely crystalline hafnia", "design": {"dopant": "Lu", "codopant": "Gd", "share": 25}, "added_cations_1e14_per_cm2": {"Gd": 1.81, "Lu": 5.44}, "method": "Learned potentials made this structure. NEP89 quenched the two films, and PET-MAD relaxed them, and then, with every mass set to 25 u, melted the middle of the stack at 5000 K, held it at 3200 K for 4.5 ps, cooled it to 1400 K in 9 ps and then to 100 K, and relaxed it. r²SCAN in VASP at 420 eV (PAW, Γ point, dipole correction) then relaxed it for up to 12 steps, towards 0.12 eV/Å. Atoms tagged 0 stayed where the potentials put them, and those tagged 2 moved as one body. A threshold shift is the vacuum step of a blank, which is the same stack with a layer of HfO₂, less this stack's. The learned potential is poor for open 4f shells, so it melted Y in place of Gd, and only the DFT relaxation tells the two apart. There Gd is trivalent, with its 4f electrons held in the core, so their levels are left out of the gap. Our DFT code has no PAW file of Eu, Gd or Yb with 4f in the core, so VASP calculated these cells. The undoped ones are our DFT code's.", "check_against_measurements": "This method missed its check: for six elements, differences between mean shifts were 0.32 V off, where 0.25 was allowed and predicting no change gives 0.44. That supports a large change's direction, and not its size. The other quantities are unchecked. Measured with Gd alone, in other stacks: about −0.35 V from a cap of unknown dose, though +0.11 V without the gate's silicon overlayer (Caraveo-Frescas et al., Applied Physics Letters, 2012). No measured shift was compared for Lu.", "limits": "There is no silicon channel, gate metal or fixed charge, and the layer was put at the interface by hand. The potentials have no explicit long-range electrostatics. PET-MAD's energies favour large dipoles more than r²SCAN's do, so it probably exaggerates differences between layers. The slab's free faces can set its gap. The melt's height is fixed by an assumed volume for each oxide, which the added thickness mostly repeats.", "note": "This is one small glass. Its step scatters from glass to glass by 0.6 to 1.2 V, depending on the layer, so only the mean of many is a prediction. A state's shares are of its weight inside VASP's PAW spheres, and another division would give other shares.", "zero_of_the_shifts": "The blank only adds HfO₂ to HfO₂, which should shift nothing, yet its vacuum step lies 0.26 ± 0.05 V from that of the stack with no layer, for an unknown cause. So the zero of these shifts is unsure by about that much, and those from the blank were mostly more negative than the measured ones.", "threshold_shift_of_all_cells_V": {"mean": -0.373, "standard_error": 0.072, "cells": 128, "mean_from_the_stack_with_no_layer": -0.108}, "r2SCAN": {"vacuum_step_hafnia_less_silica_eV": -1.553, "slab_gap_eV": 4.407, "highest_filled_state_shares": {"O": 0.94, "Si": 0.0, "Hf": 0.0, "Lu": 0.02, "Gd": 0.04}, "lowest_empty_state_shares": {"O": 0.14, "Si": 0.0, "Hf": 0.85, "Lu": 0.0, "Gd": 0.0}, "threshold_shift_V": -0.305, "largest_force_left_eV_per_angstrom": 0.176, "dopants": {"Gd": {"effective_coordination_number": 4.89, "oxygen_bond_angstrom": 2.28, "share_of_its_oxygens_on_Si": 0.6, "share_of_its_oxygens_on_Hf": 0.6}, "Lu": {"effective_coordination_number": 5.55, "oxygen_bond_angstrom": 2.231, "share_of_its_oxygens_on_Si": 0.4, "share_of_its_oxygens_on_Hf": 0.68}}, "Si_O_Si_bridges": 42, "oxygens_on_one_Si": 13, "O_O_bonds": 0}, "structure_from_the_learned_potentials": {"cell_angstrom": [10.5, 10.5, 29.0], "elements": "O O Si O Si O O O O O Si Si O O O O O O O Si O O Si O O O O O Si O O O O Si O Si O Si O O Si O O O Si O O O Si O Si Si Si Si Si O O O O O O O O O Si Si Si Si O Si O Si Hf O O O Hf Hf O O O O O O Hf Hf O O O O O O O O O O O O O O O Hf Hf O O Hf Hf O O Hf Hf O O O Hf O O Hf Hf Hf O Hf O O O O O Hf O O Hf Hf O Hf O O O O Hf Hf O O Hf Hf O Lu O O Gd O O Lu Lu Gd O Lu O Lu O Lu O O O O", "tags": "00010011011110000011101100110101000001010110010010111111110011111000000011221221212122212111122122222211211112222122112211212112221121111212111211111111111111111111", "positions_angstrom": [[3.497, 2.172, 6.188], [4.709, 10.22, 8.515], [0.591, 2.062, 8.55], [7.408, 2.544, 9.26], [2.102, 1.363, 6.198], [1.678, 7.81, 5.09], [0.921, 2.203, 10.133], [5.499, 3.738, 10.541], [9.574, 1.588, 8.206], [8.354, 9.359, 12.242], [6.054, 3.386, 9.09], [0.167, 5.813, 11.936], [4.122, 8.606, 10.551], [1.025, 2.388, 5.532], [9.637, 4.157, 6.281], [4.038, 8.484, 5.742], [7.383, 0.137, 8.157], [5.687, 0.768, 6.348], [7.642, 6.179, 15.193], [4.251, 4.633, 11.091], [9.958, 6.152, 10.466], [10.448, 8.305, 8.823], [4.847, 9.981, 10.167], [8.783, 0.606, 10.411], [1.365, 6.654, 7.47], [8.922, 6.267, 7.901], [8.067, 7.817, 9.965], [2.186, 7.455, 9.71], [2.509, 8.99, 5.848], [6.9, 7.36, 12.427], [2.26, 10.498, 5.323], [4.17, 0.622, 11.09], [4.19, 7.248, 8.118], [8.236, 1.189, 9.025], [9.948, 6.637, 5.555], [6.011, 10.142, 7.489], [7.526, 5.428, 5.861], [3.783, 7.297, 9.68], [5.747, 3.474, 6.262], [2.802, 10.497, 13.448], [4.978, 2.168, 6.802], [9.63, 5.891, 13.233], [0.662, 4.244, 11.86], [4.911, 2.234, 8.445], [9.001, 5.64, 6.409], [4.097, 7.327, 14.29], [5.216, 6.1, 6.223], [1.629, 1.094, 7.746], [1.692, 3.19, 11.188], [0.963, 3.523, 7.91], [4.051, 8.047, 15.768], [9.368, 7.097, 9.266], [6.442, 1.996, 13.633], [3.567, 1.104, 12.542], [7.325, 8.431, 11.276], [4.467, 6.073, 10.391], [4.374, 4.773, 12.65], [2.873, 4.04, 10.472], [6.573, 4.87, 8.315], [2.074, 9.091, 7.4], [7.206, 1.379, 12.344], [6.355, 9.61, 10.672], [9.728, 0.937, 12.956], [2.467, 2.27, 12.288], [8.55, 0.518, 11.989], [6.244, 4.941, 6.708], [4.938, 7.596, 6.75], [1.471, 7.997, 8.396], [6.199, 8.6, 7.022], [1.042, 6.544, 5.871], [1.518, 5.007, 5.588], [0.704, 3.779, 6.307], [9.738, 10.463, 19.459], [1.442, 2.829, 19.098], [6.353, 6.5, 22.095], [9.853, 3.978, 21.905], [6.323, 4.068, 19.678], [8.102, 5.385, 22.387], [8.098, 9.264, 23.841], [7.948, 10.295, 20.273], [6.352, 3.976, 21.903], [9.661, 1.844, 18.851], [2.852, 6.5, 22.096], [6.62, 2.562, 18.395], [4.602, 5.386, 22.387], [1.101, 0.138, 22.373], [8.105, 6.825, 23.907], [9.455, 9.307, 17.899], [9.851, 1.257, 22.087], [0.022, 8.905, 14.593], [7.874, 9.122, 15.554], [10.156, 4.301, 17.694], [4.724, 5.369, 20.188], [4.6, 9.265, 23.845], [4.602, 6.825, 23.91], [1.074, 5.11, 20.271], [6.349, 9.228, 21.891], [4.6, 4.011, 23.856], [9.852, 6.503, 22.085], [4.6, 1.57, 23.902], [9.852, 9.231, 21.889], [6.353, 7.975, 23.477], [6.253, 10.178, 16.121], [4.687, 0.009, 20.239], [2.852, 9.226, 21.891], [2.906, 4.788, 16.13], [2.821, 4.016, 19.807], [4.762, 4.644, 15.502], [6.247, 5.098, 17.88], [1.101, 5.386, 22.386], [9.852, 7.973, 23.472], [1.103, 4.012, 23.858], [1.101, 1.569, 23.904], [4.357, 8.115, 19.467], [2.852, 7.974, 23.478], [2.851, 1.252, 22.086], [6.299, 10.233, 18.125], [4.966, 1.296, 18.614], [9.852, 2.719, 23.485], [6.351, 2.718, 23.483], [5.004, 1.569, 16.541], [0.503, 2.4, 17.204], [8.1, 4.011, 23.859], [8.198, 4.698, 20.112], [2.85, 3.976, 21.902], [3.242, 0.271, 18.06], [3.474, 6.808, 16.765], [4.6, 0.136, 22.371], [1.097, 6.824, 23.907], [6.351, 1.253, 22.089], [10.053, 3.918, 19.642], [4.8, 6.517, 18.308], [8.101, 1.569, 23.906], [2.766, 9.471, 19.565], [0.722, 0.424, 16.492], [6.846, 7.431, 18.965], [1.105, 10.483, 20.246], [1.1, 9.264, 23.844], [0.533, 8.597, 16.734], [8.101, 0.139, 22.372], [1.594, 8.423, 18.426], [5.562, 7.929, 16.657], [6.259, 9.076, 19.823], [2.852, 2.718, 23.481], [3.335, 4.88, 18.114], [9.868, 5.014, 15.401], [2.286, 2.792, 16.294], [4.841, 1.642, 13.452], [9.475, 0.535, 14.982], [4.571, 9.673, 15.335], [2.447, 8.796, 15.779], [5.696, 5.783, 13.856], [6.261, 3.416, 16.324], [2.06, 8.358, 13.563], [9.748, 2.694, 15.661], [7.802, 7.382, 17.009], [4.485, 2.802, 19.823], [2.97, 0.609, 15.859], [7.108, 1.144, 14.941], [8.675, 7.703, 13.927], [1.287, 6.915, 12.253], [6.696, 3.51, 14.12], [9.858, 6.985, 16.481], [1.369, 5.425, 15.167]]}, "structure_after_r2SCAN": {"cell_angstrom": [10.5, 10.5, 29.0], "elements": "O O Si O Si O O O O O Si Si O O O O O O O Si O O Si O O O O O Si O O O O Si O Si O Si O O Si O O O Si O O O Si O Si Si Si Si Si O O O O O O O O O Si Si Si Si O Si O Si Hf O O O Hf Hf O O O O O O Hf Hf O O O O O O O O O O O O O O O Hf Hf O O Hf Hf O O Hf Hf O O O Hf O O Hf Hf Hf O Hf O O O O O Hf O O Hf Hf O Hf O O O O Hf Hf O O Hf Hf O Lu O O Gd O O Lu Lu Gd O Lu O Lu O Lu O O O O", "tags": "00010011011110000011101100110101000001010110010010111111110011111000000011221221212122212111122122222211211112222122112211212112221121111212111211111111111111111111", "positions_angstrom": [[3.497, 2.172, 6.188], [4.709, 10.22, 8.515], [0.591, 2.062, 8.55], [7.403, 2.533, 9.299], [2.102, 1.363, 6.198], [1.678, 7.81, 5.09], [0.941, 2.186, 10.123], [5.47, 3.746, 10.523], [9.574, 1.588, 8.206], [8.348, 9.36, 12.217], [6.056, 3.383, 9.088], [0.14, 5.794, 11.865], [4.081, 8.638, 10.563], [1.025, 2.388, 5.532], [9.637, 4.157, 6.281], [4.038, 8.484, 5.742], [7.383, 0.137, 8.157], [5.687, 0.768, 6.348], [7.588, 6.114, 15.015], [4.218, 4.65, 11.04], [9.933, 6.132, 10.409], [10.448, 8.305, 8.823], [4.829, 9.998, 10.154], [8.84, 0.51, 10.335], [1.365, 6.654, 7.47], [8.922, 6.267, 7.901], [8.065, 7.846, 9.931], [2.186, 7.455, 9.706], [2.509, 8.99, 5.848], [6.909, 7.355, 12.372], [2.26, 10.498, 5.323], [4.145, 0.678, 11.004], [4.19, 7.248, 8.118], [8.236, 1.189, 9.025], [9.948, 6.637, 5.555], [6.011, 10.142, 7.489], [7.526, 5.428, 5.861], [3.782, 7.316, 9.679], [5.747, 3.474, 6.262], [2.801, 10.627, 13.364], [4.978, 2.168, 6.802], [9.59, 5.869, 13.132], [0.638, 4.237, 11.792], [4.911, 2.234, 8.445], [9.001, 5.64, 6.409], [4.107, 7.332, 14.056], [5.216, 6.1, 6.223], [1.629, 1.094, 7.746], [1.699, 3.231, 11.119], [0.963, 3.523, 7.91], [4.045, 8.045, 15.537], [9.359, 7.109, 9.244], [6.507, 2.022, 13.465], [3.594, 1.201, 12.451], [7.316, 8.443, 11.239], [4.49, 6.112, 10.401], [4.303, 4.762, 12.604], [2.843, 4.106, 10.362], [6.573, 4.87, 8.315], [2.074, 9.091, 7.4], [7.287, 1.407, 12.191], [6.331, 9.616, 10.664], [9.821, 0.916, 12.836], [2.526, 2.39, 12.232], [8.617, 0.498, 11.908], [6.244, 4.941, 6.708], [4.938, 7.596, 6.75], [1.471, 7.997, 8.396], [6.199, 8.6, 7.022], [1.042, 6.544, 5.871], [1.518, 5.007, 5.588], [0.704, 3.779, 6.307], [9.757, 10.479, 19.189], [1.46, 2.822, 18.807], [6.357, 6.449, 21.785], [9.857, 3.926, 21.595], [6.322, 4.056, 19.397], [8.107, 5.334, 22.077], [8.103, 9.213, 23.53], [7.963, 10.257, 19.976], [6.357, 3.925, 21.593], [9.692, 1.852, 18.597], [2.857, 6.448, 21.786], [6.638, 2.553, 18.14], [4.606, 5.335, 22.077], [1.105, 0.086, 22.062], [8.11, 6.774, 23.597], [9.539, 9.433, 17.557], [9.856, 1.206, 21.777], [0.028, 8.891, 14.416], [7.821, 9.055, 15.35], [10.144, 4.307, 17.444], [4.712, 5.345, 19.907], [4.604, 9.214, 23.534], [4.607, 6.773, 23.6], [1.079, 5.071, 19.987], [6.354, 9.177, 21.581], [4.605, 3.96, 23.546], [9.857, 6.452, 21.775], [4.604, 1.518, 23.591], [9.857, 9.18, 21.579], [6.357, 7.924, 23.167], [6.252, 10.178, 15.874], [4.704, -0.008, 19.96], [2.857, 9.175, 21.58], [2.914, 4.794, 15.86], [2.822, 4.01, 19.516], [4.792, 4.659, 15.31], [6.246, 5.099, 17.626], [1.106, 5.334, 22.076], [9.857, 7.922, 23.162], [1.107, 3.96, 23.548], [1.106, 1.518, 23.593], [4.361, 8.108, 19.178], [2.857, 7.923, 23.168], [2.856, 1.201, 21.775], [6.309, 10.227, 17.856], [4.978, 1.279, 18.343], [9.857, 2.668, 23.175], [6.356, 2.667, 23.173], [5.008, 1.571, 16.301], [0.57, 2.417, 16.94], [8.105, 3.96, 23.549], [8.196, 4.669, 19.837], [2.855, 3.924, 21.592], [3.273, 0.234, 17.803], [3.451, 6.794, 16.509], [4.605, 0.085, 22.061], [1.102, 6.773, 23.597], [6.356, 1.201, 21.779], [10.05, 3.887, 19.362], [4.769, 6.497, 18.047], [8.106, 1.518, 23.595], [2.773, 9.441, 19.279], [0.822, 0.475, 16.258], [6.828, 7.405, 18.718], [1.119, 10.462, 19.956], [1.105, 9.213, 23.533], [0.55, 8.536, 16.499], [8.106, 0.088, 22.062], [1.605, 8.364, 18.18], [5.536, 7.888, 16.433], [6.26, 9.062, 19.53], [2.856, 2.667, 23.171], [3.323, 4.878, 17.836], [9.832, 4.972, 15.225], [2.342, 2.804, 16.049], [4.913, 1.676, 13.306], [9.493, 0.498, 14.874], [4.579, 9.658, 15.112], [2.451, 8.796, 15.557], [5.711, 5.795, 13.691], [6.261, 3.432, 16.098], [2.099, 8.441, 13.312], [9.789, 2.705, 15.437], [7.712, 7.302, 16.773], [4.475, 2.798, 19.508], [2.992, 0.623, 15.645], [7.144, 1.154, 14.768], [8.709, 7.687, 13.83], [1.268, 6.885, 12.165], [6.751, 3.536, 13.942], [9.777, 6.998, 16.214], [1.305, 5.404, 15.017]]}, "run_times": ["melt and quench of 2 cells with the learned potential PET-MAD, 64 runs (164 atoms): 4,223 to 5,994 s each on 4 vCPUs (AMD EPYC).", "r²SCAN relaxation in VASP, 128 runs (164 atoms): 2,207 to 19,687 s each on 16 vCPUs (AMD EPYC, Intel Xeon).", "HSE06 single point in VASP, 4 runs (164 atoms): 1,446 to 2,193 s each on 16 vCPUs (AMD EPYC)."]}